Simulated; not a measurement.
{"material": "amorphous Mg₀.₅Ta₀.₅O₁.₀₇N₀.₄₆ on GaN", "family": "amorphous insulators on GaN and silicon carbide", "design": {"channel": "GaN", "host": "Ta", "guest": "Mg", "share": 0.5, "nitrogen": 0.3}, "what": "band alignment of amorphous Mg₀.₅Ta₀.₅O₁.₀₇N₀.₄₆ on GaN(0001)", "method": "The line-up is the mean of 10 stacks in r²SCAN, and the insulator's edges are the median of 6 vibrating cells in dielectric-dependent PBE0. All were quenched with the learned potential PET-MAD. The channel's edges are HSE06's, with spin–orbit coupling. The code is our DFT code, but for the channel's lattice and spin–orbit shift and the permittivity, which are VASP's. The interfaces are abrupt, with no interlayer. A stack has a gap if r²SCAN gives it over 0.3 eV at its one k-point. The others are averaged in, and the barriers are unsound if they are the majority. The optical permittivity is from r²SCAN in VASP.", "check_against_measurements": {"summary": "Barriers for holes were compared with 18 photoemission values from three groups, mostly of simple oxides on GaN. A change of insulator within one group's values was 0.63 eV off, against 1.03 eV for predicting no change, but among the metal oxides alone it was hardly better than predicting no change. Barriers for electrons failed the same check (1.6 eV off, no better than no change), and oxynitrides, the interface's own dipole and the other properties are unchecked.", "properties": {"barrier for holes": {"bar": "missed, with an error in a change of 0.63 eV, where 0.5 was allowed and predicting no change gives 1.03", "least_change_taken_as_resolved": "0.65 eV"}}, "failed": {"barrier for electrons": "an error in a change of 1.63 eV, against a bar of 0.50 and 1.60 for predicting no change"}}, "known_limit": "Against 12 measured cases on GaN and SiC, ten of this method's conduction edges were within about 0.8 eV, as often high as low. MgO's was about 3 eV too low, and that of an oxide of Al and Ti 1.5 eV too high. So a change in the barrier for electrons between insulators was no better than predicting none.", "caveats": ["By our own rule, a cell is partly crystallised if its cations' strongest Bragg peak is over half a perfect crystal's. Glassy ones have 0.15 to 0.4 of it, and some lie between.", "The hybrid's gaps of these glasses can miss those of real films by about 2 eV either way. Silica's is 9.9 eV against a measured 8.9 (Afanas'ev and Stesmans, 2000), and MgO's barriers on GaN are 2.3 eV for holes and 0.1 for electrons, against a measured 1.2 and 2.8 (Supardan and colleagues, 2019)."], "why_null": "On GaN, this method put the conduction edge about 3 eV too low for MgO, and 1.5 eV too high for an oxide of Al and Ti, so it gives no barrier for electrons for insulators like those.", "against_photoemission": "This very pair wasn't compared. In the check's MgO on GaN, the insulator's conduction edge over the channel's valence edge is 2.91 eV below one group's measured value, and the barrier for holes is 1.12 eV above one group's measured value. In the check's Ta₂O₅ on GaN, the insulator's conduction edge over the channel's valence edge is 0.78 eV above one group's measured value, and the barrier for holes is 0.44 eV above one group's measured value. Nitrogen moves the valence edge, and this design may miss by another amount.", "percent_of_stacks_with_a_gap": 100.0, "channel_gap_ev": 3.154, "values": {"electron_barrier_ev": null, "hole_barrier_ev": 0.168, "insulator_gap_ev": 4.436, "density_g_cm3": 6.417, "optical_permittivity": 4.438}, "standard_errors_of_sampling": {"electron_barrier_ev": null, "hole_barrier_ev": 0.154, "insulator_gap_ev": 0.056, "density_g_cm3": 0.035, "optical_permittivity": 0.075}, "partly_crystallised_but_counted_with_the_rest": {"stacks": "0 of 10", "cells_of_the_glass": "0 of 6"}, "definitions": "The barrier for holes is the channel's valence edge less the insulator's, and that for electrons is the insulator's conduction edge less the channel's. By our own rule, the glass's valence edge passes over one filled level for every 20 anions, which in oxides usually puts it 0.2 to 0.7 eV under the highest, and with nitrogen can put it further. Its conduction edge passes over up to as many empty levels that are spread over fewer than ten atoms.", "run_times": ["r²SCAN and HSE06 on the channel's crystal in our DFT code (4 atoms): 11 s on 16 vCPUs (Intel Xeon).", "melt, quench and vibrations of the glass with PET-MAD, 6 runs (111 atoms): 2,278 to 2,385 s each on 4 vCPUs (AMD EPYC).", "r²SCAN relaxation of the glass in our DFT code, 6 runs (111 atoms): 126 to 722 s each on 16 vCPUs (AMD EPYC, Intel Xeon).", "levels of the glass in our DFT code, once with HSE06 and twice with dielectric-dependent PBE0, 6 runs (111 atoms): 217 to 468 s each on 16 vCPUs (AMD EPYC, Intel Xeon).", "melt and quench of the insulator on the channel with PET-MAD, 10 runs (297 atoms): 1,344 to 1,800 s each on 16 vCPUs (AMD EPYC, Intel Xeon).", "r²SCAN relaxation of the stack in our DFT code, 10 runs (387 atoms): 414 to 1,627 s each on 16 vCPUs (AMD EPYC, Intel Xeon)."]}